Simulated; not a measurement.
{"formula": "La3Ag4P4O2", "space_group": "I4/mmm", "property": "electric field gradients and quadrupole couplings", "method": {"name": "r²SCAN", "program": "dft", "known_error": "In our tests on 74 crystals, 83 quadrupole couplings of various elements lay typically 10% from the measured ones, and within 25% four times in five, though small ones can be far off."}, "notes": ["The gradients are for atoms at rest. Vzz is the tensor's principal value of largest size. A coupling is the size of eQVzz/h, for the isotope's tabulated quadrupole moment Q (Stone, IAEA, INDC(NDS)-0833, 2021). A site's number counts its element's sites in the structure's order."], "values": {"sites": {"La1": {"Vzz_1e21_V_per_m2": 4.01, "asymmetry": 0.0, "Vzz_axis": "along c", "isotope": "139La", "quadrupole_coupling_size_MHz": 20.0, "highest_NQR_line_MHz": 4.28}, "La2": {"Vzz_1e21_V_per_m2": 10.6, "asymmetry": 0.0, "Vzz_axis": "along c", "isotope": "139La", "quadrupole_coupling_size_MHz": 52.7, "highest_NQR_line_MHz": 11.3}, "Ag": {"Vzz_1e21_V_per_m2": -9.04, "asymmetry": 0.71}, "P1": {"Vzz_1e21_V_per_m2": 0.65, "asymmetry": 0.0}, "P2": {"Vzz_1e21_V_per_m2": 7.44, "asymmetry": 0.0}, "O": {"Vzz_1e21_V_per_m2": 0.35, "asymmetry": 0.0, "isotope": "17O", "quadrupole_coupling_size_MHz": 0.216, "highest_NQR_line_MHz": 0.065}}}, "structure": {"cell": {"a": 4.169, "c": 28.678}, "sites": [["La", "2a", 0, 0, 0], ["La", "4e", 0, 0, 0.2911], ["Ag", "8g", 0, 0.5, 0.0995], ["P", "4e", 0, 0, 0.1496], ["P", "4e", 0, 0, 0.4619], ["O", "4d", 0, 0.5, 0.25]], "relaxed_in": "r²SCAN", "starting_structure": "a calculated one from the Open Quantum Materials Database"}, "ground_state": {"method": "r²SCAN", "program": "dft", "energy_above_hull_meV_per_atom": 48, "magnetic_order": "none"}, "notes_on_the_results": {"notes": ["At Ag, P1, P2 and O, a coarser mesh of k-points may change the gradient by up to a quarter, or by 0.04 × 10²¹ V/m² where it is small."]}, "run_times": {"this_property": ["r²SCAN single point with electric field gradients (13 atoms, 1,125 k-points): 13 s on 16 vCPUs (AMD EPYC).", "r²SCAN single point with electric field gradients (13 atoms, 400 k-points): 22 s on 4 vCPUs (AMD EPYC).", "Together these used 4.9 vCPU-minutes."]}}